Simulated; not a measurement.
{"formula": "Sn2GeSi", "space_group": "I-42d", "property": "effective masses", "method": {"name": "r²SCAN without spin–orbit coupling or phonons, as the bare bands' conductivity masses, averaged over each edge's carriers at 300 K", "program": "The DFT code and BoltzTraP2 26.3.1", "known_error": "In our tests against HSE06 with spin–orbit coupling, r²SCAN's mean masses were 8% off for the electrons of 12 semiconductors and 13% off for the holes of nine, which were mostly too light."}, "notes": ["A carrier's mass is the harmonic mean over directions.", "The distance to the next band is the least at one k-point, among the states within 0.1 eV of the edge.", "A density-of-states mass gives the effective density of states at 300 K, and can lie under the conductivity mass where a band isn't parabolic.", "Spin–orbit coupling on its heavy atoms can change the masses markedly.", "The remaining notes are on the crystal's structure and ground state.", "The ground state's two gaps alone don't show whether spin–orbit coupling has inverted the bands.", "With spin–orbit coupling a gap in r²SCAN is usually too narrow, unless the bands are inverted, so it needn't be nearer the real one than the gap without."], "caution": "The crystal's structure or ground state is in some doubt; see the notes after the results.", "structure": {"cell": {"a": 6.071, "c": 12.134}, "sites": [["Sn", "8d", 0.2558, 0.25, 0.125], ["Ge", "4a", 0, 0, 0], ["Si", "4b", 0, 0, 0.5]], "relaxed_in": "r²SCAN", "starting_structure": "a calculated one from the Alexandria database"}, "values": {"electron_mass_mₑ": 0.033, "electron_masses_by_direction_mₑ": {"in the ab plane": 0.033, "along c": 0.033}, "electron_density_of_states_mass_mₑ": 0.027, "effective_density_of_conduction_states_at_300_K_per_cm3": 1.1e+17, "conduction_bottom_at": "Γ", "distance_to_the_next_conduction_band_eV": 0.42, "hole_mass_mₑ": 0.24, "hole_masses_by_direction_mₑ": {"in the ab plane": 0.24, "along c": 0.24}, "hole_density_of_states_mass_mₑ": 0.72, "effective_density_of_valence_states_at_300_K_per_cm3": 1.5e+19, "valence_top_at": "Γ", "distance_to_the_next_valence_band_eV": 0.0}, "ground_state": {"method": "r²SCAN", "program": "dft", "energy_above_hull_meV_per_atom": 91, "magnetic_order": "none"}, "notes_on_the_results": {"notes": ["The remaining notes are on the crystal's structure and ground state.", "In r²SCAN, a gap as narrow as this crystal's is often half the real one, or less."]}, "run_times": {"this_property": ["r²SCAN single point with band energies (8 atoms, 5×5×5 k-mesh, bands at 30 k-points): 19 s on 4 vCPUs (Intel Xeon).", "r²SCAN single point with band energies, 5 runs (8 atoms, 5×5×5 k-mesh): from 8 s (bands at 136 k-points) to 16 s (bands at 320 k-points) on 16 vCPUs (AMD EPYC), summing to 64 s.", "BoltzTraP2, band interpolation and Boltzmann transport (8 atoms, 5 bands, 637 irreducible k-points): 12 s on 4 vCPUs (Intel Xeon).", "Together these used 19 vCPU-minutes."]}}